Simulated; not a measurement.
{"formula": "Sr3Ga4Sn4", "space_group": "Immm", "property": "Mössbauer parameters", "of": {"nucleus": "119Sn"}, "method": {"name": "r²SCAN", "program": "dft", "known_error": "In our tests its isomer shifts missed 27 measured ones by 0.12 mm/s on average, and its splittings were typically a quarter off, and too large for tin(II)."}, "notes": ["The parameters are for atoms at rest. Velocities are for the γ ray of 23.87 keV. The splitting has the sign of eQVzz, for the excited level's tabulated quadrupole moment Q of −132 mb (Stone, IAEA, INDC(NDS)-0833, 2021). A site's number counts its element's sites in the structure's order.", "The isomer shift is against CaSnO₃ or SnO₂, from the density at the nucleus by a straight line that is fitted to the measured shifts of 27 sites. How well it ranks similar crystals hasn't been tested.", "Spin–orbit coupling is left out, which can move the gradients at and beside Sn. In our tests it moved some heavy elements' by next to nothing, and Bi's in Bi₂Se₃ by over half."], "structure": {"cell": {"a": 4.647, "b": 5.064, "c": 26.09}, "sites": [["Sr", "2a", 0, 0, 0], ["Sr", "4j", 0.5, 0, 0.1429], ["Ga", "4i", 0, 0, 0.454], ["Ga", "4j", 0.5, 0, 0.3026], ["Sn", "4i", 0, 0, 0.2474], ["Sn", "4j", 0.5, 0, 0.4039]], "relaxed_in": "r²SCAN", "starting_structure": "a calculated one from the Alexandria database"}, "values": {"sites": {"Sn1": {"isomer_shift_mm_per_s": 2.39, "quadrupole_splitting_mm_per_s": 1.2, "Vzz_1e21_V_per_m2": -13.9, "asymmetry": 0.49, "Vzz_axis": "along c"}, "Sn2": {"isomer_shift_mm_per_s": 1.8, "quadrupole_splitting_mm_per_s": 1.0, "Vzz_1e21_V_per_m2": -12.0, "asymmetry": 0.21, "Vzz_axis": "along b"}}, "mean_isomer_shift_mm_per_s": 2.1}, "ground_state": {"method": "r²SCAN", "program": "dft", "energy_above_hull_meV_per_atom": 87, "magnetic_order": "none"}, "notes_on_the_results": {"notes": ["By Löwdin's projections, Sn1's valence shell holds 1.37 s and 2.52 p electrons, of which the p orbital along the axis of Vzz holds 0.98 electrons, and the two across it 0.77 each on average; Sn2's valence shell holds 1.20 s and 2.89 p electrons, of which the p orbital along the axis of Vzz holds 1.15 electrons, and the two across it 0.87 each on average. These counts move charge from anions to cations, so they compare only between sites with like neighbours, and to about 0.03 electron. In our tests such counts followed large changes of a gradient, but not always those of about 10%. In a few test crystals an s electron was worth about +3.6 mm/s of shift, and a p electron −0.4."]}, "run_times": {"this_property": ["r²SCAN single point with electric field gradients (11 atoms, 675 k-points): 22 s on 16 vCPUs (Intel Xeon).", "r²SCAN single point with electric field gradients (11 atoms, 288 k-points): 36 s on 4 vCPUs (AMD EPYC).", "r²SCAN single point (11 atoms, 288 k-points): 51 s on 4 vCPUs (AMD EPYC).", "Together these used 12 vCPU-minutes."]}}